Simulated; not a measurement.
{"material": "amorphous SiO₂/largely crystalline HfO₂ with an oxide layer of Sm, at 10.9×10¹⁴ cations/cm²", "family": "thinner and thicker dipole layers between amorphous silica and largely crystalline hafnia", "design": {"dopant": "Sm", "codopant": null, "share": 50, "cations": 12}, "added_cations_1e14_per_cm2": {"Sm": 10.88}, "method": "Learned potentials made this structure. NEP89 quenched the two films, and PET-MAD relaxed them, and then, with every mass set to 25 u, melted the middle of the stack at 5000 K, held it at 3200 K for 4.5 ps, cooled it to 1400 K in 9 ps and then to 100 K, and relaxed it. r²SCAN in our DFT code at 500 eV (PAW, Γ point, dipole correction) then relaxed it for up to 12 steps, towards 0.12 eV/Å. Atoms tagged 0 stayed where the potentials put them, and those tagged 2 moved as one body. The undoped stacks' and crystalline oxides' values were calculated beforehand in our DFT code, with the same PAW files. A threshold shift is the vacuum step of a blank, which is the same stack with a layer of HfO₂, less this stack's. The learned potential is poor for open 4f shells, so it melted Y in place of Sm, and only the DFT relaxation tells the two apart. There Sm is trivalent, with its 4f electrons held in the core, so their levels are left out of the gap. The blank's layer has as many cations as this one. What HSE06 adds to the blank is taken from a blank with eight. No cell was tested for whether bonds still join the silica to the hafnia.", "check_against_measurements": "At this dose the method failed its check. With La, Al and Y, mean shifts from the blank were 0.37 V off, where predicting no shift gives 0.29, though the three came out in the measured order. From the stack with no layer, which wasn't the check's zero, they were 0.20 V off. The measured values were interpolated or scaled from other doses, and the other elements and quantities are unchecked at this one. No measured shift was compared for Sm.", "limits": "There is no silicon channel, gate metal or fixed charge, and the layer was put at the interface by hand. The potentials have no explicit long-range electrostatics. PET-MAD's energies favour large dipoles more than r²SCAN's do, so it probably exaggerates differences between layers. The slab's free faces can set its gap. The melt's height is fixed by an assumed volume for each oxide, which the added thickness mostly repeats.", "note": "This is one small glass. Its step scatters from glass to glass by 0.6 to 1.2 V, depending on the layer, so only the mean of many is a prediction. A state's shares are as our DFT code divides it among the atoms, and another division would give other shares.", "caution": "Some of these results are doubtful; see the notes after them.", "zero_of_the_shifts": "The blank only adds HfO₂ to HfO₂, which should shift nothing, yet its vacuum step lies 0.41 ± 0.05 V from that of the stack with no layer, for an unknown cause. So the zero of these shifts is unsure by about that much, and those from the blank were mostly more negative than the measured ones.", "threshold_shift_of_all_cells_V": {"mean": -0.687, "standard_error": 0.083, "cells": 125, "mean_from_the_stack_with_no_layer": -0.275}, "r2SCAN": {"vacuum_step_hafnia_less_silica_eV": 0.094, "slab_gap_eV": 3.838, "highest_filled_state_shares": {"O": 0.95, "Si": 0.0, "Hf": 0.05, "Sm": 0.0}, "lowest_empty_state_shares": {"O": 0.63, "Si": 0.34, "Hf": 0.0, "Sm": 0.03}, "threshold_shift_V": -1.105, "largest_force_left_eV_per_angstrom": 0.114, "dopants": {"Sm": {"effective_coordination_number": 5.51, "oxygen_bond_angstrom": 2.334, "share_of_its_oxygens_on_Si": 0.57, "share_of_its_oxygens_on_Hf": 0.35}}, "Si_O_Si_bridges": 38, "oxygens_on_one_Si": 19, "O_O_bonds": 0}, "structure_from_the_learned_potentials": {"cell_angstrom": [10.5, 10.5, 31.0], "elements": "O O Si O O O O O O Si Si O Si Si Si O O O Si O O O Si O O O Si Si O O Si O O O Si O Si O O Si O O O O O Si O Si O Si Si O O Si Si Si O O O O O Si O O O O Si Si O O O O Hf O O Hf Hf O O Hf O O O Hf O O O O O O O O O Hf O O O Hf Hf O O Hf O Hf O O Hf O Hf O Hf O O O Hf O Hf Hf O O O O O Hf Hf O Hf Hf Hf Hf O O O O O O Hf O O O O Hf O O Sm Sm O O Sm O Sm Sm O O Sm O O O Sm O O Sm Sm O Sm O Sm O O Sm O O O O", "tags": "011110111000001011111011111000010110111000100010011000110110111011010101211221211111222112112222112221111222212121111222221121121111112211222222111111111111111111111111111111", "positions_angstrom": [[4.499, 5.243, 8.307], [1.893, 2.54, 10.01], [6.93, 5.15, 11.595], [9.02, 10.054, 18.1], [10.205, 0.532, 14.371], [5.368, 9.921, 8.137], [5.996, 5.071, 12.853], [3.25, 1.082, 11.583], [8.597, 8.174, 9.837], [0.792, 3.009, 8.958], [7.914, 2.068, 6.683], [8.447, 5.785, 8.817], [2.76, 0.124, 5.943], [0.438, 2.083, 6.173], [9.073, 6.588, 10.067], [2.792, 8.955, 5.53], [9.748, 8.543, 14.34], [3.895, 8.986, 12.314], [7.402, 8.256, 10.944], [7.621, 9.609, 11.83], [1.448, 9.718, 12.881], [0.823, 3.657, 5.788], [0.534, 9.609, 14.265], [6.23, 0.888, 10.192], [5.94, 6.863, 17.045], [10.297, 3.192, 12.547], [2.901, 2.684, 11.268], [3.788, 9.513, 8.331], [1.086, 4.467, 8.239], [6.609, 2.054, 5.678], [2.963, 7.455, 6.36], [7.821, 6.638, 11.404], [4.731, 3.863, 6.053], [8.585, 1.478, 11.32], [4.496, 5.224, 9.942], [4.02, 1.155, 5.524], [9.002, 6.992, 14.722], [10.423, 6.159, 10.72], [2.085, 6.475, 16.523], [8.201, 5.135, 7.36], [9.337, 1.757, 5.93], [6.716, 5.608, 6.791], [2.366, 3.301, 12.656], [8.079, 3.522, 7.387], [2.84, 0.066, 7.562], [6.01, 0.874, 8.553], [6.079, 5.204, 10.236], [5.057, 2.26, 6.211], [9.622, 5.495, 6.589], [9.283, 2.953, 11.33], [7.173, 0.731, 11.526], [3.342, 8.028, 7.838], [1.396, 0.926, 5.483], [5.08, 5.308, 6.778], [2.997, 10.351, 12.685], [2.428, 5.46, 15.273], [7.493, 1.018, 7.874], [3.907, 3.862, 10.636], [1.378, 9.45, 15.604], [1.676, 6.366, 6.377], [3.841, 6.625, 10.623], [5.898, 8.451, 16.653], [9.93, 3.135, 9.841], [4.261, 6.503, 5.98], [3.532, 9.298, 9.907], [9.135, 6.466, 16.277], [0.707, 5.04, 6.727], [4.224, 8.218, 10.896], [0.707, 1.94, 7.755], [4.737, 8.422, 15.51], [5.08, 1.998, 7.824], [8.067, 4.04, 11.46], [9.047, 4.787, 23.978], [5.576, 10.301, 21.867], [7.329, 7.967, 19.778], [3.796, 2.2, 25.084], [7.296, 2.201, 25.086], [9.127, 4.072, 18.009], [5.545, 6.149, 25.459], [2.086, 9.145, 20.024], [2.03, 10.326, 21.834], [5.537, 7.62, 21.576], [9.047, 7.628, 21.591], [9.034, 9.149, 19.995], [0.292, 8.924, 23.702], [9.048, 3.345, 25.508], [3.795, 8.923, 23.699], [7.285, 5.195, 19.798], [5.032, 1.445, 16.454], [3.8, 6.201, 23.5], [0.484, 0.041, 19.792], [3.803, 5.161, 20.021], [7.29, 8.922, 23.701], [9.04, 10.036, 23.985], [7.294, 6.203, 23.5], [9.041, 0.901, 25.458], [3.836, 7.733, 19.613], [0.272, 6.578, 21.352], [5.543, 10.039, 23.988], [7.3, 3.673, 23.692], [2.045, 3.342, 25.502], [0.322, 1.271, 21.382], [5.515, 2.351, 21.572], [5.568, 3.857, 20.142], [0.29, 5.276, 19.79], [0.296, 6.204, 23.499], [5.548, 4.789, 23.977], [5.544, 0.904, 25.465], [0.292, 7.446, 25.088], [9.041, 10.325, 21.703], [3.794, 7.447, 25.088], [3.849, 10.326, 19.993], [9.04, 8.591, 25.513], [5.608, 5.077, 21.831], [9.05, 3.818, 20.078], [1.969, 1.619, 16.462], [7.332, 6.527, 21.356], [0.294, 2.2, 25.082], [2.043, 6.147, 25.455], [3.798, 3.671, 23.69], [2.044, 0.9, 25.455], [0.292, 0.952, 23.499], [0.251, 8.004, 19.738], [7.265, 1.259, 21.381], [7.29, 7.447, 25.089], [1.989, 5.106, 21.844], [2.006, 3.879, 20.196], [2.043, 10.034, 23.983], [5.524, 9.082, 20.12], [3.793, 6.547, 21.444], [6.651, 4.442, 15.475], [7.268, 2.634, 19.707], [2.082, 2.366, 21.63], [2.068, 7.632, 21.512], [3.802, 0.952, 23.501], [2.044, 8.59, 25.511], [3.786, 1.222, 21.401], [9.02, 2.342, 21.563], [7.291, 0.953, 23.502], [0.296, 3.672, 23.688], [5.541, 8.594, 25.517], [2.048, 4.786, 23.977], [9.044, 6.149, 25.457], [5.546, 3.347, 25.503], [0.305, 5.329, 17.406], [7.342, 5.136, 17.386], [2.569, 6.102, 13.812], [9.042, 5.078, 21.773], [1.282, 2.251, 14.346], [5.319, 4.277, 18.108], [3.831, 6.096, 17.97], [3.437, 10.14, 16.198], [7.081, 10.493, 19.824], [7.186, 9.294, 16.163], [6.114, 2.49, 14.789], [6.596, 1.097, 12.988], [5.843, 8.21, 10.629], [0.323, 2.715, 19.846], [8.027, 10.16, 14.361], [7.453, 7.334, 14.34], [5.422, 9.382, 17.918], [7.088, 0.557, 17.611], [5.547, 6.165, 14.643], [7.7, 1.386, 15.629], [0.528, 0.157, 17.489], [3.87, 4.796, 15.766], [3.627, 2.88, 17.392], [9.778, 6.019, 13.732], [2.246, 9.547, 18.029], [0.85, 5.274, 12.61], [3.752, 2.606, 19.672], [2.201, 4.36, 18.166], [1.228, 4.308, 15.255], [3.237, 0.593, 14.104]]}, "structure_after_r2SCAN": {"cell_angstrom": [10.5, 10.5, 31.0], "elements": "O O Si O O O O O O Si Si O Si Si Si O O O Si O O O Si O O O Si Si O O Si O O O Si O Si O O Si O O O O O Si O Si O Si Si O O Si Si Si O O O O O Si O O O O Si Si O O O O Hf O O Hf Hf O O Hf O O O Hf O O O O O O O O O Hf O O O Hf Hf O O Hf O Hf O O Hf O Hf O Hf O O O Hf O Hf Hf O O O O O Hf Hf O Hf Hf Hf Hf O O O O O O Hf O O O O Hf O O Sm Sm O O Sm O Sm Sm O O Sm O O O Sm O O Sm Sm O Sm O Sm O O Sm O O O O", "tags": "011110111000001011111011111000010110111000100010011000110110111011010101211221211111222112112222112221111222212121111222221121121111112211222222111111111111111111111111111111", "positions_angstrom": [[4.499, 5.243, 8.307], [1.935, 2.603, 9.979], [7.0, 5.25, 11.52], [9.091, 10.424, 18.057], [10.311, 0.7, 14.311], [5.368, 9.921, 8.137], [6.035, 5.166, 12.751], [3.418, 1.179, 11.448], [8.579, 8.252, 9.704], [0.792, 3.009, 8.958], [7.914, 2.068, 6.683], [8.447, 5.785, 8.817], [2.76, 0.124, 5.943], [0.438, 2.083, 6.173], [9.106, 6.695, 9.97], [2.792, 8.955, 5.53], [9.937, 8.716, 14.081], [4.004, 9.096, 12.292], [7.438, 8.336, 10.865], [7.654, 9.71, 11.701], [1.571, 9.958, 12.748], [0.823, 3.657, 5.788], [0.672, 9.804, 14.135], [6.22, 0.966, 10.157], [6.078, 7.254, 16.923], [10.369, 3.32, 12.455], [3.013, 2.759, 11.175], [3.788, 9.513, 8.331], [1.086, 4.467, 8.239], [6.609, 2.054, 5.678], [2.963, 7.455, 6.36], [7.893, 6.73, 11.33], [4.731, 3.863, 6.053], [8.623, 1.55, 11.309], [4.566, 5.29, 9.925], [4.02, 1.155, 5.524], [9.093, 7.26, 14.475], [10.505, 6.342, 10.55], [2.293, 6.854, 16.277], [8.201, 5.135, 7.36], [9.337, 1.757, 5.93], [6.716, 5.608, 6.791], [2.502, 3.431, 12.533], [8.079, 3.522, 7.387], [2.84, 0.066, 7.562], [6.01, 0.874, 8.553], [6.155, 5.323, 10.157], [5.057, 2.26, 6.211], [9.622, 5.495, 6.589], [9.316, 3.03, 11.296], [7.192, 0.821, 11.452], [3.342, 8.028, 7.838], [1.396, 0.926, 5.483], [5.08, 5.308, 6.778], [3.138, 10.513, 12.603], [2.585, 5.745, 15.111], [7.493, 1.018, 7.874], [4.04, 3.886, 10.543], [1.526, 9.655, 15.464], [1.676, 6.366, 6.377], [3.88, 6.671, 10.624], [6.088, 8.834, 16.558], [9.924, 3.154, 9.793], [4.261, 6.503, 5.98], [3.525, 9.313, 9.901], [9.225, 6.868, 16.058], [0.707, 5.04, 6.727], [4.261, 8.272, 10.896], [0.707, 1.94, 7.755], [5.004, 8.832, 15.335], [5.08, 1.998, 7.824], [8.102, 4.11, 11.404], [9.173, 5.301, 23.895], [5.673, 10.795, 21.776], [7.428, 8.396, 19.698], [3.922, 2.714, 25.001], [7.422, 2.715, 25.003], [9.362, 4.51, 17.946], [5.671, 6.664, 25.376], [2.205, 9.596, 19.972], [2.168, 10.818, 21.744], [5.664, 8.107, 21.527], [9.163, 8.117, 21.516], [9.131, 9.595, 19.944], [0.418, 9.438, 23.619], [9.174, 3.859, 25.425], [3.921, 9.437, 23.616], [7.429, 5.625, 19.736], [5.165, 1.827, 16.333], [3.926, 6.715, 23.417], [0.598, 0.453, 19.714], [3.94, 5.614, 19.964], [7.416, 9.436, 23.618], [9.166, 10.55, 23.902], [7.42, 6.717, 23.417], [9.167, 1.415, 25.375], [3.971, 8.206, 19.592], [0.381, 7.053, 21.295], [5.669, 10.554, 23.905], [7.426, 4.187, 23.609], [2.171, 3.857, 25.419], [0.452, 1.731, 21.293], [5.656, 2.837, 21.484], [5.702, 4.327, 20.072], [0.409, 5.714, 19.774], [0.422, 6.718, 23.416], [5.674, 5.303, 23.894], [5.67, 1.418, 25.382], [0.418, 7.96, 25.005], [9.17, 10.813, 21.627], [3.92, 7.961, 25.005], [3.96, 10.802, 19.872], [9.166, 9.105, 25.43], [5.738, 5.573, 21.744], [9.194, 4.277, 20.007], [2.08, 1.928, 16.36], [7.45, 6.989, 21.28], [0.42, 2.714, 24.999], [2.17, 6.662, 25.372], [3.924, 4.186, 23.607], [2.17, 1.415, 25.372], [0.418, 1.466, 23.416], [0.347, 8.398, 19.595], [7.392, 1.732, 21.295], [7.416, 7.961, 25.006], [2.124, 5.601, 21.769], [2.131, 4.345, 20.149], [2.17, 10.549, 23.9], [5.64, 9.54, 20.068], [3.918, 7.018, 21.375], [6.754, 4.837, 15.31], [7.395, 3.064, 19.566], [2.209, 2.847, 21.573], [2.17, 8.113, 21.432], [3.928, 1.466, 23.418], [2.17, 9.104, 25.428], [3.913, 1.695, 21.312], [9.137, 2.821, 21.47], [7.417, 1.467, 23.419], [0.422, 4.187, 23.605], [5.667, 9.108, 25.434], [2.174, 5.301, 23.894], [9.17, 6.664, 25.374], [5.672, 3.861, 25.42], [0.43, 6.029, 17.446], [7.492, 5.484, 17.25], [2.856, 6.362, 13.642], [9.169, 5.57, 21.701], [1.353, 2.474, 14.252], [5.438, 4.712, 18.037], [3.98, 6.586, 17.882], [3.614, 10.472, 16.148], [7.21, 10.916, 19.776], [7.424, 9.617, 16.157], [6.168, 2.871, 14.551], [6.561, 1.212, 12.862], [5.871, 8.248, 10.594], [0.469, 3.159, 19.782], [8.104, 10.365, 14.216], [7.572, 7.728, 14.084], [5.518, 9.758, 17.793], [7.192, 1.058, 17.524], [5.559, 6.549, 14.462], [7.82, 1.763, 15.419], [0.601, 0.425, 17.329], [3.981, 5.029, 15.637], [3.708, 3.283, 17.31], [9.765, 6.183, 13.516], [2.348, 9.794, 17.953], [1.003, 5.48, 12.487], [3.869, 3.074, 19.63], [2.3, 4.871, 18.108], [1.349, 4.672, 15.006], [3.385, 0.819, 13.974]]}, "notes_on_the_results": {"known_limit": "Where our DFT code holds a lanthanide's 4f shell in the core, it uses pslibrary's PAW files with an added f projector. That projector was set by agreement with VASP, so a repeat in VASP isn't wholly independent. "}, "run_times": ["melt and quench of 2 cells with the learned potential PET-MAD, 64 runs (174 atoms): 2,109 to 6,602 s each on 4 vCPUs (AMD EPYC, Intel Xeon).", "r²SCAN relaxation in our DFT code, 126 runs (174 atoms): 210 to 1,578 s each on 16 vCPUs (AMD EPYC, Intel Xeon).", "HSE06 single point in our DFT code, 4 runs (174 atoms): 785 to 1,140 s each on 16 vCPUs (AMD EPYC, Intel Xeon)."]}